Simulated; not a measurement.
{"formula": "Ba2YInTe5", "space_group": "Cmc2_1", "property": "Bader charges", "method": {"name": "r²SCAN+rVV10, with Bader's analysis of the density", "program": "our DFT code", "known_error": "In our tests on over 100 crystals, our DFT code's and VASP's mean charges of an element differed by 0.01 e in the median, and by about 0.3 e at most, in perchlorates, where our DFT code's match a calculation with all the electrons."}, "notes": ["Sites are numbered by element in the order of the structure's list, and are given only where an element's atoms differ by 0.05 e or more.", "A Bader charge is not an oxidation state: in a salt it's usually smaller, and in an alloy it also counts how the atoms share the space.", "Our own script averages the atoms' charges, and gives any maximum of the density on a bond between two like atoms of a non-metal or metalloid to those atoms.", "The values leave out spin–orbit coupling.", "The remaining notes are on the crystal's structure and ground state.", "Without spin–orbit coupling, a narrow gap in r²SCAN+rVV10 of a compound of Sb, Te, Hg or Tl can be too wide as well as too narrow.", "With spin–orbit coupling a gap in r²SCAN+rVV10 is usually too narrow, so it needn't be nearer the real one than the gap without."], "structure": {"cell": {"a": 4.545, "b": 20.228, "c": 14.189}, "sites": [["Ba", "4a", 0, 0.1191, 0], ["Ba", "4a", 0, 0.1304, 0.3663], ["Y", "4a", 0, 0.2088, 0.6642], ["In", "4a", 0, 0.444, 0.249], ["Te", "4a", 0, 0.049, 0.6316], ["Te", "4a", 0, 0.2922, 0.0207], ["Te", "4a", 0, 0.3097, 0.3174], ["Te", "4a", 0, 0.3563, 0.681], ["Te", "4a", 0, 0.4956, 0.921]], "relaxed_in": "r²SCAN+rVV10", "starting_structure": "a measured one from the Crystallography Open Database"}, "values": {"mean_charges_e": {"Ba": 1.42, "Y": 1.87, "In": 0.79, "Te": -1.1}, "charges_of_unlike_sites_e": {"Te1": -0.76, "Te2": -1.29, "Te3": -1.17, "Te4": -1.31, "Te5": -0.96}, "mean_basin_volumes_Å3": {"Ba": 28.7, "Y": 16.8, "In": 23.2, "Te": 45.8}}, "ground_state": {"method": "r²SCAN+rVV10", "program": "our DFT code", "energy_above_hull_meV_per_atom": 0, "magnetic_order": "none"}, "run_times": {"this_property": ["Our DFT code, r²SCAN+rVV10 single point with Bader charges (18 atoms, 81 k-points): 25 s on 16 vCPUs (AMD EPYC)."]}}